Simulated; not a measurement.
{"formula": "Sr2Ga2SiO7", "space_group": "P2_1", "property": "large polarons", "method": {"name": "r²SCAN, by Fröhlich's model and Feynman's solution of it, from the band masses, the Born charges and the vibrations at Γ", "program": "dft", "known_error": "In our tests on six simple semiconductors and halides, the electrons' coupling lay within 20% of the value that follows from measurements in five (listed by Devreese, arXiv:cond-mat/0004497) and was half of it in CuCl (whose measured phonon we took from memory), and holes, edges of d or f bands and compounds of Pb, Bi or Po weren't tested."}, "notes": ["Masses are in electron masses, at the polar phonons' energy from each band edge, and α is the Fröhlich coupling. The model leaves out short-range forces, which can trap a carrier whatever its α.", "Here k is in the reciprocal vectors of the cell that is given.", "The remaining notes are on the crystal's structure and ground state.", "The gap in r²SCAN is typically 20 to 30% too narrow, by our tests."], "values": {"electron_frohlich_coupling": 2.34, "electron_polaron_binding_meV": 131, "electron_polaron_mass_m_e": 0.68, "hole_frohlich_coupling": 9.47, "hole_polaron_binding_meV": null, "hole_polaron_mass_m_e": null, "mean_longitudinal_polar_phonon_meV": 54}, "structure": {"cell": {"a": 5.315, "b": 7.971, "c": 7.98, "beta": 90.33}, "sites": [["Sr", "2a", -0.0002, 0, 0.4043], ["Sr", "2a", 0.0168, 0.3218, 0.0779], ["Ga", "2a", 0.4714, 0.5239, 0.893], ["Ga", "2a", 0.4982, 0.6654, 0.2556], ["Si", "2a", 0.4515, 0.8078, 0.6088], ["O", "2a", 0.194, 0.0238, 0.1134], ["O", "2a", 0.2477, 0.3069, 0.3954], ["O", "2a", 0.2985, 0.3342, 0.8189], ["O", "2a", 0.3015, 0.5823, 0.087], ["O", "2a", 0.3097, 0.7487, 0.433], ["O", "2a", 0.3195, 0.9904, 0.6499], ["O", "2a", 0.3288, 0.6826, 0.7486]], "relaxed_in": "r²SCAN", "starting_structure": "a guess, made by putting other elements into another crystal's structure, and relaxing or resizing it with learned potentials"}, "ground_state": {"method": "r²SCAN", "program": "dft", "energy_above_hull_meV_per_atom": 0, "magnetic_order": "none"}, "notes_on_the_results": {"notes": ["ε∞ is 2.98 and ε₀ is 8.53, and 1/ε∞ − 1/ε₀, as a mean over directions, is 0.217. The longitudinal polar modes that screen most lie between 24 and 119 meV. One mean stands for them only roughly.", "Electrons, at Γ: the conductivity mass is 0.43, and α uses ⟨√m⟩² = 0.42. Summed over the polar modes, α is 2.34, and with a mean phonon of 54 meV the length √(ħ/2mω) is 12.9 Å. The polaron is bound by 131 meV, and its mass is 0.68.", "Holes, at the zone-boundary point k = (0.5, 0, 0): the conductivity mass is 7.5, and α uses ⟨√m⟩² = 6.8. Summed over the polar modes, α is 9.47, and with a mean phonon of 54 meV the length √(ħ/2mω) is 3.2 Å. The polaron is bound by 673 meV, and its mass is 830. With the band's anisotropy, the coupling adds to the polaron's mass, to first order, as α = 11.11 would in a round band. By direction and band, the masses run from about 3.2 to 22 or more, so one mass stands for them only roughly. The polaron's binding and mass count as no value, since so strongly coupled a carrier may well trap itself and hop, which a large polaron's model doesn't describe. Many carriers would lie further from the edge than the band was followed, so the conductivity mass and the polaron's mass are rough.", "Each band within 0.12 eV of an edge is calculated out to 0.4 Å⁻¹ from it, and interpolated smoothly between the calculated directions. The conductivity mass is from the carriers' mean squared speed in those bands, by Boltzmann's weights. Their kT is set to two fifths of the phonons' energy, so that a parabolic band's current would be carried at that energy.", "For the coupling and the range of masses, a band is taken as a parabola in each direction, which understates α and the polaron's mass where it flattens further out. Where it doesn't reach the phonons' energy, the parabola is fitted where it comes nearest to that, and is rough. In the coupling, a split-off band counts by its Boltzmann factor at 300 K, or is left out if it's over 0.04 eV away and flat in some direction. A polaron's mass is the conductivity mass times the factor that Feynman's whole solution gives for the ellipsoid that best fits its band."]}, "run_times": {"this_property": ["r²SCAN DFPT Γ-point phonons, permittivity and Born charges with their ground state (24 atoms, 24 k-points, further k-points of its own for the field's response): 2.2 min on 16 vCPUs (Intel Xeon).", "r²SCAN single point with band energies, 2 runs (24 atoms, 24 k-points, bands at 105 k-points): 25 to 52 s each on 16 vCPUs (Intel Xeon).", "Together these used 56 vCPU-minutes."]}}